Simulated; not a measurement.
{"formula": "NdB6", "space_group": "Pm-3m", "property": "the elastic constants, and the bulk, shear and Young's moduli", "method": {"name": "small strains, starting from the crystal as relaxed in BLYP", "program": "our DFT code", "run_in": "BLYP", "as_run": ["Our DFT code strained the relaxed crystal, in BLYP."], "in_general": "The cell is strained slightly along each independent direction, its atoms are relaxed, and the elastic constants are read from the stresses, in the ground state's own method and magnetic order. The moduli are Hill's means for a dense polycrystal at 0 K. They say how a perfect crystal gives at first, and nothing of when it yields or breaks. Our DFT code, VASP or ABINIT gives the forces and stresses, and our own scripts fit the constants to them. Outside our DFT code they also relax the atoms, and they correct VASP's stress for its cutoff.", "caveats": ["Our PAW files hold the 4f electrons of Nd in the core, as those of a trivalent ion, so its 4f moments and levels are left out unless a method treats that shell by name."]}, "notes": ["Our DFT code strained the relaxed crystal, in BLYP."], "values": {"bulk_modulus_in_GPa": 166, "shear_modulus_in_GPa": 106, "Young's_modulus_in_GPa": 263}, "structure": {"cell": {"a": 4.164}, "sites": [["Nd", "1a", 0, 0, 0], ["B", "6f", 0.1999, 0.5, 0.5]], "relaxed_in": "BLYP", "starting_structure": "a measured one from the Crystallography Open Database"}, "notes_on_the_results": {"notes": ["Elastic constants in GPa (atoms relaxed under strains of about 2%): C₁₁ = 437, C₁₂ = 31.4, C₄₄ = 66.9.", "A polycrystal, by Hill's mean: bulk modulus 166 GPa, shear modulus 106 GPa, Young's modulus 263 GPa, Poisson's ratio 0.24."]}, "run_times": {"this_calculation": ["Our DFT code, BLYP relaxation in a fixed cell for the elastic constants, 2 runs (7 atoms, 16×16×16 k-mesh, 5 steps): 10 to 19 s each on 16 vCPUs (AMD EPYC)."]}}